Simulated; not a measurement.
{"formula": "GaSe", "space_group": "P6_3/mmc", "property": "point defect", "of": {"defect": "Sb on Se's site"}, "method": {"name": "DD-RSH-CAM supercell at one k-point, with the atoms held where r²SCAN+rVV10 left them after a search in PBEsol, and corrected for its size", "program": "VASP 6.6.1, with our DFT code for the band gap and the permittivities, and pydefect 0.10.1 for the correction", "known_error": "Four deep acceptors' levels were 0.4 to 1.2 eV deeper than measured."}, "notes": ["Charges from +1 to −1 were calculated, in a supercell of 56 atoms whose images lie 9.9 Å apart. There, at one mean-value k-point, away from Γ, VASP relaxed seven defect structures with PBEsol, and then, with r²SCAN+rVV10, the best at each charge that the defect held. A relaxation stops, often at its first step in the second functional, once it is predicted to gain under 4 meV more in the first or 8 meV in the second, and that gain is counted. One that runs out of steps may have up to 50 meV left. The size correction (after Kumagai and Oba) uses a static permittivity of 6.0 to 10.3 by axis.", "Only the nearest neighbours are listed, so longer bonds may be left out.", "The remaining notes are on the crystal's structure and ground state.", "The gap in r²SCAN+rVV10 is typically 20 to 30% too narrow, by our tests."], "structure": {"cell": {"a": 3.754, "c": 16.115}, "sites": [["Ga", "4f", "1/3", "2/3", 0.1745], ["Se", "4f", "1/3", "2/3", 0.6027]], "relaxed_in": "r²SCAN+rVV10", "starting_structure": "a measured one from the Crystallography Open Database"}, "values": {"host_band_gap_eV": 2.2, "stable_charges": [0, -1], "transition_levels": [{"charges": "0/-1", "above_valence_band_eV": 0.48, "below_conduction_band_eV": 1.72}]}, "ground_state": {"method": "r²SCAN+rVV10", "program": "our DFT code", "energy_above_hull_meV_per_atom": 0, "magnetic_order": "none"}, "notes_on_the_results": {"notes": ["VASP then ran DD-RSH-CAM on three of the defect's structures and on the perfect cell, with the atoms held. Those are the states that were stable in r²SCAN or might become so, and the hybrid hasn't tested any other charge. The valence-band top is the perfect cell's highest level, moved by r²SCAN's step from its k-point to the true top, and the gap of 2.2 eV is DD-RSH-CAM's by our DFT code. DD-RSH-CAM's share of exact exchange falls from 100% at short range to 15% at long range, which is the inverse of the crystal's electronic permittivity, and is half way between at 0.4 Å.", "As the Fermi level rises through the gap, the defect's charge goes from 0 to −1. (0/−1) lies 0.48 eV above the valence-band top and 1.72 eV below the conduction-band bottom. No positive state was found to be stable in the gap (though the crossing (+1/0) lies only 0.05 eV inside the valence band).", "Counting from the valence-band top, the study from r²SCAN+rVV10's energies, in HSE06's gap of 1.9 eV, has (0/−1) at 0.25 eV. That puts (0/−1) 1.63 eV below HSE06's conduction-band bottom.", "At a charge of −1, it has 3 Ga at 2.58 Å, where Se had 3 Ga at 2.46 Å, and lies 0.3 Å off the site. At a charge of 0, with one unpaired electron and 45% of the atoms' spin on one Sb, it has 3 Ga at 2.58 Å, where Se had 3 Ga at 2.46 Å."]}, "run_times": {"this_property": ["Our DFT code, r²SCAN DFPT permittivity and Born charges with their ground state (8 atoms, 128 k-points, 432-point k-mesh for the density and further k-points of its own for the field's response): 32 s on 16 vCPUs (AMD EPYC).", "Our DFT code, RPA@r²SCAN dielectric matrix at one q-point with its ground state (8 atoms, 4 k-points, 820 empty bands, 150 eV screening cutoff): 10 s on 16 vCPUs (AMD EPYC).", "Our DFT code, DD-RSH-CAM single point (8 atoms, 98 k-points): 36 s on 16 vCPUs (AMD EPYC).", "Our DFT code, DD-RSH-CAM's screened stand-in single point with band energies (8 atoms, 98 k-points, bands at 3 k-points): 62 s on 16 vCPUs (AMD EPYC).", "Our DFT code, r²SCAN single point, 2 runs (8 atoms): 7 s (72 k-points) and 7 s (300 k-points) on 4 vCPUs (AMD EPYC).", "Our DFT code, r²SCAN single point with band energies, 3 runs (8 atoms): from 6 s (72 k-points, bands at 8 k-points) to 11 s (72 k-points, bands at 56 k-points) on 4 vCPUs (AMD EPYC), summing to 23 s.", "Our DFT code, HSE06 single point with band energies (8 atoms, 98 k-points, bands at 3 k-points): 51 s on 16 vCPUs (AMD EPYC).", "Our DFT code, r²SCAN DFPT Γ-point phonons, permittivity and Born charges with their ground state (8 atoms, 128 k-points, 432-point k-mesh for the density and further k-points of its own for the field's response): 32 s on 16 vCPUs (AMD EPYC).", "pydefect, finite-size charge corrections, 8 runs: 2 to 3 s each on 4 vCPUs (AMD EPYC), summing to 21 s.", "Its runs, timed or not, include those on the perfect crystal, and the semilocal search for the defect's structures."]}}